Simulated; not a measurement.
{"formula": "K3La2SmS6", "space_group": "C2/m", "property": "effective masses", "method": {"name": "r²SCAN+rVV10 without spin–orbit coupling or phonons, as the bare bands' conductivity masses, averaged over each edge's carriers at 300 K", "program": "Our DFT code and BoltzTraP2 26.3.1", "known_error": "We have no test with 4f electrons in the core, and in our tests against HSE06 with spin–orbit coupling, r²SCAN's mean masses were 8% off for the electrons of 12 semiconductors and 13% off for the holes of nine, which were mostly too light."}, "notes": ["A carrier's mass is the harmonic mean over directions.", "The distance to the next band is the least at one k-point, among the states within 0.1 eV of the edge.", "Real 4f levels, which are left out, can lie within the gap, and then take the place of a band edge.", "Coordinates of k are in the reciprocal axes of the conventional cell.", "The remaining notes are on the crystal's structure and ground state.", "Sm is calculated as trivalent, with its 4f electrons held in the core, so their moment and levels are left out. Its PAW file is pslibrary's, regenerated with an added f projector that was set by agreement with VASP.", "Sm's empty 4f level may really lie below the conduction band, and narrow the gap.", "The gap in r²SCAN+rVV10 is usually too narrow, unless a real 4f level lies inside it."], "values": {"electron_mass_mₑ": 0.65, "electron_masses_by_direction_mₑ": {"along b": 0.62, "at 6° from a": 0.63, "at 6° from the normal to the ab plane": 0.71}, "electron_density_of_states_mass_mₑ": 1.5, "effective_density_of_conduction_states_at_300_K_per_cm3": 4.6e+19, "conduction_bottom_at": "zone-boundary point k = (0, 1, 0)", "distance_to_the_next_conduction_band_eV": 0.28, "hole_mass_mₑ": 1.4, "hole_masses_by_direction_mₑ": {"along b": 1.1, "along a": 1.1, "normal to the ab plane": 3.7}, "hole_density_of_states_mass_mₑ": 2.3, "effective_density_of_valence_states_at_300_K_per_cm3": 8.6e+19, "valence_top_at": "Γ", "distance_to_the_next_valence_band_eV": 0.0}, "structure": {"cell": {"a": 7.306, "b": 12.654, "c": 7.663, "beta": 108.54}, "sites": [["K", "2a", 0, 0, 0], ["K", "4g", 0, 0.3329, 0], ["La", "4h", 0, 0.1666, 0.5], ["Sm", "2d", 0, 0.5, 0.5], ["S", "4i", 0.2443, 0, 0.7106], ["S", "8j", 0.2332, 0.337, 0.7108]], "relaxed_in": "r²SCAN+rVV10", "starting_structure": "a calculated one from the Alexandria database"}, "ground_state": {"method": "r²SCAN+rVV10", "program": "our DFT code", "energy_above_hull_meV_per_atom": 2, "magnetic_order_without_4f_moments": "none"}, "notes_on_the_results": {"notes": ["Two bands meet at the valence top, to within 5 meV."]}, "run_times": {"this_property": ["Our DFT code, r²SCAN+rVV10 single point with band energies, 6 runs (12 atoms, 30 k-points): from 9 s (bands at 55 k-points) to 22 s (bands at 320 k-points) on 16 vCPUs (Intel Xeon), summing to 95 s.", "BoltzTraP2, band interpolation and Boltzmann transport (12 atoms, 9 bands, 694 irreducible k-points): 25 s on 4 vCPUs (AMD EPYC).", "Together these used 27 vCPU-minutes."]}}